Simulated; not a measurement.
{"formula": "TaV5C3", "space_group": "C2/m", "property": "Bader charges", "method": {"name": "r²SCAN, with Bader's analysis of the density", "program": "our DFT code", "known_error": "In our tests on over 100 crystals, our DFT code's and VASP's mean charges of an element differed by 0.01 e in the median, and by about 0.3 e at most, in perchlorates, where our DFT code's match a calculation with all the electrons."}, "notes": ["Sites are numbered by element in the order of the structure's list, and are given only where an element's atoms differ by 0.05 e or more.", "A Bader charge is not an oxidation state: in a salt it's usually smaller, and in an alloy it also counts how the atoms share the space.", "Our own script averages the atoms' charges, and gives any maximum of the density on a bond between two like atoms of a non-metal or metalloid to those atoms.", "Electrons between the atoms, as in an electride, count as an atom's unless the density has a maximum there.", "The values leave out spin–orbit coupling."], "structure": {"cell": {"a": 9.185, "b": 6.664, "c": 7.538, "beta": 115.42}, "sites": [["Ta", "4i", 0.1041, 0, 0.3056], ["V", "4g", 0, 0.2998, 0], ["V", "4i", 0.2365, 0, 0.0287], ["V", "4i", 0.43, 0, 0.6353], ["V", "8j", 0.1646, 0.2018, 0.6756], ["C", "2a", 0, 0, 0], ["C", "2c", 0, 0, 0.5], ["C", "4i", 0.3336, 0, 0.8347], ["C", "4i", 0.3441, 0, 0.3328]], "relaxed_in": "r²SCAN", "starting_structure": "a calculated one from the Alexandria database"}, "values": {"mean_charges_e": {"Ta": 1.05, "V": 1.03, "C": -2.07}, "charges_of_unlike_sites_e": {"V1": 1.06, "V2": 1.0, "V3": 1.05, "V4": 1.02, "C1": -2.09, "C2": -2.11, "C3": -2.04, "C4": -2.06}, "mean_basin_volumes_Å3": {"Ta": 15.3, "V": 10.9, "C": 11.5}}, "ground_state": {"method": "r²SCAN", "program": "our DFT code", "energy_above_hull_meV_per_atom": 109, "magnetic_order": "none"}, "run_times": {"this_property": ["Our DFT code, r²SCAN single point with Bader charges (18 atoms, 432 k-points): 36 s on 16 vCPUs (AMD EPYC)."]}}